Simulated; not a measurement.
{"formula": "BaV10S16", "space_group": "P-1", "property": "plasma frequency and Fermi velocity", "method": {"name": "r²SCAN", "program": "The DFT code and BoltzTraP2 26.3.1", "known_error": "In our tests on 28 metals, its plasma frequencies missed the measured ones by 13% in the median and were mostly too high, most of all in the magnets Fe and FeSn, at 1.7 and 2.6 times the measured."}, "notes": ["BoltzTraP2 interpolated the bands from 632 irreducible k-points. The sums over the Fermi surface are at 300 K, without spin–orbit coupling. The plasma frequency is Drude's, unscreened. All electrons are taken to have one mean free path λ, which isn't calculated. Correlations that make electrons heavier are left out.", "These are the figures of the magnetic order that is given, and can change much with that order.", "The remaining notes are on the crystal's structure and ground state.", "r²SCAN can give a metal moments that are too large, or that the real one lacks, and can choose the wrong order.", "r²SCAN's large moments on V made several metals' volumes over 5% too large in our tests."], "caution": "Some of these results are doubtful; see the notes after them.", "values": {"plasma_frequency_eV": 0.52, "rms_fermi_velocity_1e5_m_per_s": 1.11, "resistivity_times_mean_free_path_1e-16_ohm_m2": 216, "lowest_plasma_frequency_eV": 0.24, "highest_plasma_frequency_eV": 0.78, "resistivity_times_mean_free_path_along_best_axis_1e-16_ohm_m2": 104, "resistivity_times_mean_free_path_along_worst_axis_1e-16_ohm_m2": 826, "spin_polarisation_of_current_percent": -32}, "structure": {"cell": {"a": 6.895, "b": 9.029, "c": 9.213, "alpha": 99.39, "beta": 112.05, "gamma": 100.11}, "sites": [["Ba", "1a", 0, 0, 0], ["V", "1b", 0, 0, 0.5], ["V", "1f", 0.5, 0, 0.5], ["V", "2i", 0.0331, 0.4269, 0.8503], ["V", "2i", 0.1769, 0.6928, 0.5186], ["V", "2i", 0.3253, 0.3028, 0.4818], ["V", "2i", 0.4686, 0.5797, 0.1493], ["S", "2i", 0.0505, 0.8336, 0.6839], ["S", "2i", 0.1277, 0.8479, 0.3337], ["S", "2i", 0.169, 0.6751, 0.01], ["S", "2i", 0.1988, 0.477, 0.6584], ["S", "2i", 0.2995, 0.5222, 0.3434], ["S", "2i", 0.3296, 0.3281, -0.0077], ["S", "2i", 0.3726, 0.1515, 0.6652], ["S", "2i", 0.4508, 0.1667, 0.3147]], "relaxed_in": "r²SCAN", "starting_structure": "a calculated one from the Materials Project"}, "ground_state": {"method": "r²SCAN", "program": "dft", "energy_above_hull_meV_per_atom": 4, "magnetic_order": "ferrimagnetic", "kind_of_order_is_decided_in_this_method": false}, "notes_on_the_results": {"notes": ["The plasma frequency is 0.78 eV at 4° from a, 0.39 at 15° from [111] and 0.24 at 19° from [01−1], with a root mean square of 0.52.", "The resistivity times λ is 104 × 10⁻¹⁶ Ω m² at 4° from a, 325 at 12° from [111] and 826 at 16° from [01−1], with a harmonic mean of 216.", "The mean plasma frequency is 0.30 eV for the majority spin and 0.43 eV for the minority spin, which add in squares. In these sums the two spins have 0.08 and 0.08 states per eV and atom, with root-mean-square velocities of 0.90 and 1.30 × 10⁵ m/s. With one relaxation time, the current's spin polarisation is 32%, in favour of the minority spin.", "In this method it has few carriers, whose number rests on a slight overlap of the bands, so these figures are only rough.", "The remaining notes are on the crystal's structure and ground state.", "The magnetic order is undecided, since the lowest states are too close to rank with confidence.", "Against the structure on which the magnetic orders were first compared, the lowest one's relaxation strains the crystal by up to 2.4% and shifts atoms by up to 0.12 Å.", "The ground state's bands, in r²SCAN, touch or overlap only slightly, and that functional can close a real gap."]}, "run_times": {"this_property": ["r²SCAN single point with band energies, 6 runs (27 atoms, 210 k-points, spin-polarised): from 2.0 min (bands at 88 k-points) to 6.9 min (bands at 320 k-points) on 16 vCPUs, summing to 21 min.", "BoltzTraP2, band interpolation and Boltzmann transport, 3 runs (27 atoms, 15 bands): from 5 s (88 irreducible k-points) to 5 s (632 irreducible k-points) on 4 vCPUs (AMD EPYC), summing to 15 s.", "Together these used 5.5 vCPU-hours."]}}